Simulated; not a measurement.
{"formula": "Y2MoO3(SeO3)3", "space_group": "P-1", "property": "point defect", "of": {"defect": "interstitial O"}, "method": {"name": "HSE06 supercell at one k-point, with the atoms held where r²SCAN left them after a search in PBEsol, and corrected for its size", "program": "VASP 6.6.1, with our DFT code for the band gap and the permittivities, and pydefect 0.10.1 for the correction"}, "notes": ["Charges from +2 to −2 were calculated, in a supercell of 108 atoms whose images lie 9.9 Å apart. There, at one mean-value k-point, away from Γ, VASP relaxed 16 defect structures with PBEsol, and then, with r²SCAN, the best at each charge that the defect held. A relaxation stops, often at its first step in the second functional, once it is predicted to gain under 4 meV more in the first or 8 meV in the second, and that gain is counted. One that runs out of steps may have up to 50 meV left. The size correction (after Kumagai and Oba) uses a static permittivity of 9.2 to 13.0 by axis.", "Each charge's spin was chosen at a k-point that splits degenerate levels, and in PBEsol unless another came close there, so a higher one may be the true one. Only its likeliest places were calculated, so a lower one may have been missed. Only the nearest neighbours are listed, so longer bonds may be left out.", "In such a compound of Mo, HSE06's gap may be too wide as well as too narrow, and the levels' depths err with it.", "The remaining notes are on the crystal's structure and ground state.", "In a wide-gap oxide of Ti, V, Nb, Ta, Mo or W, the gap in r²SCAN is typically 0 to 15% below the measured edge of absorption, by our tests."], "caution": "Some of these results are doubtful; see the notes after them.", "structure": {"cell": {"a": 6.513, "b": 7.086, "c": 10.783, "alpha": 84.84, "beta": 73.19, "gamma": 86.46}, "sites": [["Y", "2i", 0.2027, 0.1825, 0.1686], ["Y", "2i", 0.2676, 0.3608, 0.4909], ["Mo", "2i", 0.2782, 0.1077, 0.7946], ["Se", "2i", 0.2026, 0.6604, 0.2167], ["Se", "2i", 0.2123, 0.8599, 0.5064], ["Se", "2i", 0.3424, 0.6368, 0.8578], ["O", "2i", 0.0402, 0.1916, 0.393], ["O", "2i", 0.0593, 0.8723, 0.1959], ["O", "2i", 0.0816, 0.6001, 0.3816], ["O", "2i", 0.1, 0.4996, 0.149], ["O", "2i", 0.1775, 0.8287, 0.8208], ["O", "2i", 0.2133, 0.1665, 0.9549], ["O", "2i", 0.2817, 0.0381, 0.5831], ["O", "2i", 0.3062, 0.3255, 0.7011], ["O", "2i", 0.3585, 0.662, 0.5403], ["O", "2i", 0.4269, 0.3453, 0.2706], ["O", "2i", 0.4499, 0.7282, 0.9617], ["O", "2i", 0.4533, 0.9752, 0.2323]], "relaxed_in": "r²SCAN", "starting_structure": "a measured one from the Crystallography Open Database"}, "values": {"host_band_gap_eV": 4.18, "stable_charges": null, "transition_levels": [{"charges": "+1/0", "above_valence_band_eV": null, "below_conduction_band_eV": null}, {"charges": "0/-2", "above_valence_band_eV": null, "below_conduction_band_eV": null}]}, "ground_state": {"method": "r²SCAN", "program": "our DFT code", "energy_above_hull_meV_per_atom": 0, "magnetic_order": "none"}, "notes_on_the_results": {"notes": ["VASP then ran HSE06 on four of the defect's structures and on the perfect cell, with the atoms held. Those are the states that were stable in r²SCAN or might become so, and the hybrid hasn't tested any other charge. The valence-band top is the perfect cell's highest level, moved by r²SCAN's step from its k-point to the true top, and the gap of 4.2 eV is HSE06's by our DFT code.", "As the Fermi level rises through the gap, the defect's charge seems to go from +1 to 0, then −2. (+1/0) isn't settled, and came out 1.04 eV above the valence-band top and 3.14 eV below the conduction-band bottom. (0/−2) isn't settled: at a charge of −1, the search for a trapped hole found only one that has at most a quarter of its orbital on any one atom, and whose depth this method can't give. Such a carrier can still be a small polaron that one atom shares with its neighbours. By r²SCAN or r²SCAN+rVV10, with the self-interaction taken out, most that we examined had over two thirds of their orbital on seven atoms. Whatever that state's energy, the charges 0 and −2 cross 2.52 eV above the valence-band top and 1.67 eV below the conduction-band bottom. The charge of 0 may not be stable at all, since the state at a charge of −1 may lie lower.", "Counting from the valence-band top, the study from r²SCAN's energies, in the same gap, has (+1/0) at 0.98 eV; (0/−2) unsettled at 2.51 eV.", "At a charge of −2, it has 2 Se at 1.70 to 1.99 Å. At a charge of 0, it has 1 O at 1.50 Å, and one O atom has moved 0.7 Å away from it. At a charge of +1, with one unpaired electron and 94% of the atoms' spin on two O, it has 1 O at 1.34 Å.", "At a charge of 0, HSE06 leaves a force of 1.6 eV/Å, net of any in the perfect cell, on an atom, so that state might gain up to some tenths of an eV by relaxing."], "on_the_method": {"known_error": "This sort of defect wasn't checked systematically, but donors' levels deeper than 0.1 eV were 0.3 eV from measured ones on average, and anion vacancies' 0.5 eV."}}, "run_times": {"this_property": ["Our DFT code, r²SCAN single point (36 atoms, 24 k-points): 10 s on 16 vCPUs (AMD EPYC).", "Our DFT code, HSE06 single point with band energies (36 atoms, 12 k-points, bands at 3 k-points): 4.8 min on 16 vCPUs (AMD EPYC).", "Our DFT code, r²SCAN single point with band energies (36 atoms, 48 k-points, bands at 4 k-points): 17 s on 16 vCPUs (AMD EPYC).", "Our DFT code, r²SCAN DFPT Γ-point phonons, permittivity and Born charges with their ground state (36 atoms, 24 k-points, further k-points of its own for the field's response): 2.1 min on 16 vCPUs (AMD EPYC).", "pydefect, finite-size charge corrections, 23 runs: 2 to 6 s each on 4 vCPUs, summing to 68 s.", "Its runs, timed or not, include those on the perfect crystal, and the semilocal search for the defect's structures."]}}